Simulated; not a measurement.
{"formula": "Li2NiSn3O8", "space_group": "R-3m", "property": "Bader charges", "method": {"name": "r²SCAN+U (U = 2.4 eV on Ni), with Bader's analysis of the density", "program": "our DFT code", "known_error": "In our tests on over 100 crystals, our DFT code's and VASP's mean charges of an element differed by 0.01 e in the median, and by about 0.3 e at most, in perchlorates, where our DFT code's match a calculation with all the electrons."}, "notes": ["A Bader charge is not an oxidation state: in a salt it's usually smaller, and in an alloy it also counts how the atoms share the space.", "Our own script averages the atoms' charges, and gives any maximum of the density on a bond between two like atoms of a non-metal or metalloid to those atoms.", "The values leave out spin–orbit coupling.", "The remaining notes are on the crystal's structure and ground state.", "In our tests on oxides of divalent Mn or Ni, the gap in r²SCAN with a U was mostly too narrow, by up to 1.8 eV.", "r²SCAN+U can choose the wrong magnetic order, or give one to a crystal that really has none."], "structure": {"cell": {"a": 6.242, "c": 14.725}, "sites": [["Li", "6c", 0, 0, 0.3807], ["Ni", "3a", 0, 0, 0], ["Sn", "9d", 0.5, 0, 0.5], ["O", "6c", 0, 0, 0.2428], ["O", "18h", 0.1512, 0.8488, 0.0895]], "relaxed_in": "r²SCAN+U (U = 2.4 eV on Ni)", "starting_structure": "a calculated one, made by putting other elements into a structure from the Materials Project or the Crystallography Open Database and relaxing it with the learned potential PET-OMat"}, "values": {"mean_charges_e": {"Li": 0.91, "Ni": 1.29, "Sn": 2.51, "O": -1.33}, "mean_basin_volumes_Å3": {"Li": 3.5, "Ni": 8.9, "Sn": 10.0, "O": 15.0}}, "ground_state": {"method": "r²SCAN+U", "program": "our DFT code", "energy_above_hull_meV_per_atom": 9, "magnetic_order": "antiferromagnetic"}, "run_times": {"this_property": ["Our DFT code, r²SCAN+U single point with Bader charges (28 atoms, 108 k-points, spin-polarised): 23 s on 16 vCPUs (Intel Xeon)."]}}